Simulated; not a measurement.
{"formula": "Ba6Zn2Al", "space_group": "Immm", "property": "plasma frequency and Fermi velocity", "method": {"name": "r²SCAN", "program": "The DFT code and BoltzTraP2 26.3.1", "known_error": "In our tests on 28 metals, its plasma frequencies missed the measured ones by 13% in the median and were mostly too high, most of all in the magnets Fe and FeSn, at 1.7 and 2.6 times the measured."}, "notes": ["BoltzTraP2 interpolated the bands from 865 irreducible k-points. The sums over the Fermi surface are at 300 K, without spin–orbit coupling. The plasma frequency is Drude's, unscreened. All electrons are taken to have one mean free path λ, which isn't calculated. Correlations that make electrons heavier are left out.", "These are the figures of the magnetic order that is given, and can change much with that order.", "The remaining notes are on the crystal's structure and ground state.", "r²SCAN can give a metal moments that are too large, or that the real one lacks, and can choose the wrong order."], "structure": {"cell": {"a": 11.237, "b": 11.9, "c": 11.873}, "sites": [["Ba", "8l", 0, 0.2507, 0.3217], ["Ba", "8m", 0.2667, 0, 0.3287], ["Ba", "8n", 0.1873, 0.1642, 0], ["Zn", "4g", 0, 0.3962, 0], ["Zn", "4i", 0, 0, 0.1746], ["Al", "2b", 0, 0.5, 0.5], ["Al", "2c", 0.5, 0.5, 0]], "relaxed_in": "r²SCAN", "starting_structure": "a calculated one from the Alexandria database"}, "values": {"plasma_frequency_eV": 1.42, "rms_fermi_velocity_1e5_m_per_s": 2.02, "resistivity_times_mean_free_path_1e-16_ohm_m2": 55.9, "lowest_plasma_frequency_eV": 1.22, "highest_plasma_frequency_eV": 1.53, "resistivity_times_mean_free_path_along_best_axis_1e-16_ohm_m2": 50.7, "resistivity_times_mean_free_path_along_worst_axis_1e-16_ohm_m2": 70.2, "spin_polarisation_of_current_percent": -7}, "ground_state": {"method": "r²SCAN", "program": "dft", "energy_above_hull_meV_per_atom": 50, "magnetic_order": "ferromagnetic"}, "notes_on_the_results": {"notes": ["The plasma frequency is 1.53 eV along c, 1.48 along b and 1.22 along a, with a root mean square of 1.42.", "The resistivity times λ is 50.7 × 10⁻¹⁶ Ω m² along c, 50.8 along b and 70.2 along a, with a harmonic mean of 55.9.", "The mean plasma frequency is 0.96 eV for the majority spin and 1.04 eV for the minority spin, which add in squares. In these sums the two spins have 0.46 and 0.38 states per eV and atom, with root-mean-square velocities of 1.86 and 2.20 × 10⁵ m/s. With one relaxation time, the current's spin polarisation is 7%, in favour of the minority spin."]}, "run_times": {"this_property": ["r²SCAN single point with band energies, 10 runs (18 atoms, 108 k-points, spin-polarised): from 65 s (bands at 24 k-points) to 10 min (bands at 320 k-points) on 16 vCPUs, summing to 32 min.", "BoltzTraP2, band interpolation and Boltzmann transport, 5 runs (18 atoms): from 5 s (22 bands, 24 irreducible k-points) to 11 s (23 bands, 865 irreducible k-points) on 4 vCPUs (AMD EPYC), summing to 34 s.", "Together these used 8.6 vCPU-hours."]}}